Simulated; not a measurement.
{"formula": "Cs2KScCl6", "space_group": "Fm-3m", "property": "refractive index and optical absorption", "method": {"name": "r²SCAN+rVV10 by independent particles, moved to HSE06's gap, without excitons, local fields, phonons or spin–orbit coupling", "program": "dft", "known_error": "In our tests on 54 crystals with direct gaps over 1.2 eV, it missed the refractive index measured below the gap by 3% on average, while Abbe numbers were about a quarter too high, and absorption near the edge was often only half the measured."}, "notes": ["The onsets rest on HSE06's gap, which is too narrow in such halides, and leave out excitons, which lower a real edge and so take back part of that error. In our tests on five, that gap lay from 1.5 eV under the measured edge of absorption to 0.3 above it.", "The remaining notes are on the crystal's structure and ground state.", "The gap of a halide in r²SCAN+rVV10 is typically 25 to 35% too narrow, by our tests."], "structure": {"cell": {"a": 10.805}, "sites": [["Cs", "8c", 0.25, 0.25, 0.25], ["K", "4a", 0, 0, 0], ["Sc", "4b", 0.5, 0.5, 0.5], ["Cl", "24e", 0.2708, 0, 0]], "relaxed_in": "r²SCAN+rVV10", "starting_structure": "a calculated one from the Materials Project"}, "values": {"refractive_index_at_long_wavelengths": 1.66, "electronic_permittivity": 2.76, "refractive_index_at_589_nm": 1.69, "abbe_number": 40, "onset_of_direct_absorption_at_1_per_μm_eV": 5.9, "onset_above_band_gap_eV": 0.19, "onset_of_direct_absorption_at_10_per_μm_eV": 6.02, "direct_absorption_at_589_nm_per_μm": 0, "efficiency_of_an_ideal_solar_cell_0.5_μm_thick_by_direct_absorption_percent": 0.0}, "ground_state": {"method": "r²SCAN+rVV10", "program": "dft", "energy_above_hull_meV_per_atom": 0, "magnetic_order": "none"}, "notes_on_the_results": {"notes": ["Every transition is moved up by 1.15 eV, which makes the least direct gap 5.71 eV, as in HSE06. That is also its band gap, to within 0.02 eV.", "The transition across r²SCAN+rVV10's least direct gap, at X, is forbidden or nearly so: its Kane energy 2|p|²/m is under 0.01 eV. The first transition at that point whose mean Kane energy is 1 eV or more lies 0.39 eV higher.", "Up to 13 eV, the mean ε₂, smoothed, has peaks of 3.5 at 6.4 eV, 3.1 at 7.8 eV, 5.2 at 9.0 eV and 2.5 at 11.8 eV."]}, "run_times": {"this_property": ["HSE06 single point with band energies (10 atoms, 16 k-points, bands at 2 k-points): 11 s on 16 vCPUs (AMD EPYC).", "r²SCAN+rVV10 single point with independent-particle optics, 2 runs (10 atoms, 4×4×4 k-mesh): 15 s (1 k-point for the optics, 36 empty bands) and 94 s (61 empty bands) on 4 vCPUs (AMD EPYC).", "Together these used 10 vCPU-minutes."]}}